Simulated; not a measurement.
{"formula": "NpI4Cl", "space_group": "I4/m", "property": "magnetic ground state among collinear orders", "method": {"name": "r²SCAN+rVV10", "program": "dft", "known_error": "On compounds of Ce, Yb and the actinides in our tests, it told rightly whether a magnet has a net moment or is an antiferromagnet in 29 of 41, and gave moments to 30 of 43 that have no magnetic order."}, "notes": ["The moments are spins alone, and a site's is that within a sphere whose radius is about 0.4 of its atom's shortest bond.", "The values with spin–orbit coupling rest on a further run, with no atom moved and the spins started along c. All the others leave it out. A small change in an actinide's spin doesn't show that the coupling matters little.", "A partly filled 5f shell has several states in r²SCAN, and a calculation can end in one that is up to 0.1 eV per atom above the lowest, with another gap and another ranking of the magnetic orders.", "The moments on neptunium are the spins alone, without the orbital moment, which opposes the spin and is usually as large or larger. The real moments on neptunium, and their order, may be quite different, or they may vanish.", "r²SCAN puts the filled 5f levels of neptunium too high and the empty ones too low, so the real gap may be much wider than r²SCAN's, as it was by 1.5 to 2 eV in our tests of three dioxides."], "caution": "Some of these results are doubtful; see the notes after them.", "values": {"magnetic_order": "antiferromagnetic", "kind_of_order_is_decided_in_this_method": false, "net_moment_μB_per_formula_unit": 0.0, "site_moments_μB": {"Np": [2.73, -2.73], "I": [0.15, -0.15]}, "with_spin_orbit": {"sizes_of_spin_moments_μB": {"Np": 2.46}}, "without_it_on_the_same_k_points": {"sizes_of_spin_moments_μB": {"Np": 2.72}}, "list_of_orders_from_another_structure_or_filling": [{"order": "the ground state's order (spins opposed in none of the Np–Np pairs at 5.41 Å and half at 7.26 Å)", "energy_meV_per_magnetic_atom": -40}, {"order": "spins opposed in all of the Np–Np pairs at 5.41 Å and half at 7.26 Å", "energy_meV_per_magnetic_atom": -36}, {"order": "parallel spins", "energy_meV_per_magnetic_atom": 0}, {"order": "spins opposed in none of the Np–Np pairs at 5.41 Å and all at 7.26 Å", "energy_meV_per_magnetic_atom": 8.6}]}, "structure": {"cell": {"a": 9.559, "c": 5.367}, "sites": [["Np", "2a", 0, 0, 0], ["I", "8h", 0.0856, 0.2884, 0], ["Cl", "2b", 0, 0, 0.5]], "relaxed_in": "r²SCAN+rVV10", "starting_structure": "a calculated one from the Alexandria database"}, "ground_state": {"method": "r²SCAN+rVV10", "program": "dft", "energy_above_hull_meV_per_atom": 157}, "notes_on_the_results": {"notes": ["By their coarse meshes of k-points, the list's energies can be several meV off.", "The magnetic order is undecided, since the lowest states are too close to rank with confidence. One of them has a net moment of 2.0 μB per formula unit, and the values are for another. Spins are parallel out to 5.37 Å, and opposed in half of the Np–Np pairs at 7.27 Å and in all at 9.56 Å. The spins form alternating (110) layers, 6.8 Å apart. The pairs that Cl bridges at over 140° are Np–Cl–Np at 5.37 Å (180°), all parallel.", "This is the lowest state found from nine collinear starts. The list's distances and energies, per Np, are from rougher runs with fewer k-points, on the structure to which parallel spins first relaxed. With the two compared states relaxed and with the full k-points, this state lies 0.7 meV per Np below parallel spins. The gap depends on the order: in r²SCAN+rVV10 and on the same k-points, another state, with a net moment of 2.0 μB per formula unit, has a gap that is 0.11 eV narrower. The list leaves out the state without moments, which lies at +1609. In the list, the state at 0 is a metal.", "Parallel spins gain 40 meV per Np by a distortion that changes the crystal's symmetry, to which an opposed order led, and the comparison allows for that. Much of that gain may come from another filling of the f orbitals, and not from the atoms' moves.", "In its magnetic order, a distortion strains the crystal by up to 0.4%, which is averaged out in the structure that is given.", "The list is from before parallel spins gained 40 meV per Np, so its differences hold much of that gain, and aren't couplings of the spins."]}}